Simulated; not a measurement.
{"formula": "CoRh6Ga", "space_group": "C2/m", "property": "plasma frequency and Fermi velocity", "method": {"name": "r²SCAN", "program": "The DFT code and BoltzTraP2 26.3.1", "known_error": "In our tests on 28 metals, its plasma frequencies missed the measured ones by 13% in the median and were mostly too high, most of all in the magnets Fe and FeSn, at 1.7 and 2.6 times the measured."}, "notes": ["BoltzTraP2 interpolated the bands from 5670 irreducible k-points. The sums over the Fermi surface are at 300 K, without spin–orbit coupling. The plasma frequency is Drude's, unscreened. All electrons are taken to have one mean free path λ, which isn't calculated. Correlations that make electrons heavier are left out.", "These are the figures of the magnetic order that is given, and can change much with that order.", "The remaining notes are on the crystal's structure and ground state.", "r²SCAN puts the magnetic metals Cr, Fe and Co too low in energy beside many of their compounds, so one that has been made can seem unstable, most of all where that element is among its competing phases.", "r²SCAN can give a metal moments that are too large, or that the real one lacks, and can choose the wrong order."], "structure": {"cell": {"a": 8.367, "b": 3.805, "c": 7.609, "beta": 117.11}, "sites": [["Co", "2a", 0, 0, 0], ["Rh", "4i", 0.2511, 0, 0.8766], ["Rh", "4i", 0.2492, 0, 0.3733], ["Rh", "4i", 0.5004, 0, 0.7536], ["Ga", "2c", 0, 0, 0.5]], "relaxed_in": "r²SCAN", "starting_structure": "a calculated one from the Alexandria database"}, "values": {"plasma_frequency_eV": 2.73, "rms_fermi_velocity_1e5_m_per_s": 2.32, "resistivity_times_mean_free_path_1e-16_ohm_m2": 16.9, "lowest_plasma_frequency_eV": 2.38, "highest_plasma_frequency_eV": 2.96, "resistivity_times_mean_free_path_along_best_axis_1e-16_ohm_m2": 15.3, "resistivity_times_mean_free_path_along_worst_axis_1e-16_ohm_m2": 20.9}, "ground_state": {"method": "r²SCAN", "program": "dft", "energy_above_hull_meV_per_atom": 32, "magnetic_order": "antiferromagnetic"}, "notes_on_the_results": {"notes": ["The plasma frequency is 2.96 eV at 10° from [10−1], 2.82 along b and 2.38 at 3° from [101], with a root mean square of 2.73. On their own k-mesh, these sums have 0.72 states per eV and atom at the Fermi level.", "The resistivity times λ is 15.3 × 10⁻¹⁶ Ω m² at 11° from [10−1], 15.4 along b and 20.9 at 4° from [101], with a harmonic mean of 16.9."]}, "run_times": {"this_property": ["r²SCAN single point with band energies, 32 runs (16 atoms, 480 k-points, spin-polarised): from 47 s (bands at 111 k-points) to 1.9 min (bands at 320 k-points) on 16 vCPUs, summing to 42 min.", "BoltzTraP2, band interpolation and Boltzmann transport, 4 runs (16 atoms, 28 bands): from 8 s (111 irreducible k-points) to 36 s (1,985 irreducible k-points) on 4 vCPUs (AMD EPYC), summing to 66 s.", "BoltzTraP2, band interpolation and Boltzmann transport (16 atoms, 28 bands, 5,670 irreducible k-points): 2.1 min on 32 vCPUs (AMD EPYC).", "Together these used 12 vCPU-hours."]}}